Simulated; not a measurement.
{"formula": "CaY3Ag4", "space_group": "P4/mmm", "property": "orbital make-up of the electronic states", "method": {"name": "r²SCAN, with Löwdin's projections of the states", "program": "our DFT code", "known_error": "In our tests on 61 crystals, our DFT code and VASP agreed within 0.05 eV on a centre and 1 point on a share nine times in ten, but another choice of orbitals often changes a share by 10 to 60% of itself, and typically moves a centre by 0.1 eV, or by 0.3 for an early metal's d and 0.7 for a metal's p."}, "notes": ["Our DFT code projects the states on free atoms' orbitals, made orthogonal by Löwdin's method, and our own script averages over energy, so counts and shares are approximate.", "A shell's centre is the mean energy of the middle 80% of its filled states, over all its element's atoms, and its marks are the means around their 10% and 90% points. Its count includes its share of the bonds, so a formally empty shell has one too.", "Energies are from the Fermi level, and states are counted down to −12 eV, or −17 for Y 4d. A shell may have gaps between its marks, so its centre is a mean and needn't be a level. Weight in a distant band can pull a mark far out, and the centre too.", "Densities of states are of both spins, and are converged to about 5%, except beside narrow peaks and in dips. Those at the Fermi level are averaged over about 0.1 eV, so beside a steep edge they take in its tail.", "The rest of the states lies in shells that aren't named, such as most elements' outer s, or in no orbital, as between the atoms. Most metals' empty p shells aren't projected on, so their neighbours' counts and shares take in part of that weight.", "The empty d shell of Ca is projected on for the shares, and not for the counts.", "The d shells of Ca and Y are wide enough to take in part of the neighbours' states, so their weight in the filled states and at the Fermi level can be too high."], "structure": {"cell": {"a": 5.145, "c": 7.253}, "sites": [["Ca", "1a", 0, 0, 0], ["Y", "1b", 0, 0, 0.5], ["Y", "1c", 0.5, 0.5, 0], ["Y", "1d", 0.5, 0.5, 0.5], ["Ag", "4i", 0, 0.5, 0.258]], "relaxed_in": "r²SCAN", "starting_structure": "a calculated one from the Alexandria database"}, "values": {"filled_shells": {"Y 4d": {"electrons_per_atom": 2.2, "centre_eV": -1.78, "lower_mark_eV": -5.2, "upper_mark_eV": -0.2}, "Ag 4d": {"electrons_per_atom": 9.8, "centre_eV": -5.14, "lower_mark_eV": -5.5, "upper_mark_eV": -4.7}}, "states_at_the_fermi_level_per_eV_per_atom": 0.64, "mean_states_per_eV_per_atom_in_ranges_from_the_fermi_level": {"−1.5 to 0 eV": 0.53, "−0.3 to 0 eV": 0.74, "0 to 0.3 eV": 0.62, "0 to 1.5 eV": 0.76}, "shares_at_the_fermi_level_percent": {"Y 4d": 57, "Ca 3d": 8, "Ag 4d": 5, "the rest": 30}, "states_at_the_fermi_level_per_eV_per_atom_of_its_element": {"Ca 3d": 0.42, "Y 4d": 0.97, "Ag 4d": 0.058}}, "ground_state": {"method": "r²SCAN", "program": "our DFT code", "energy_above_hull_meV_per_atom": 11, "magnetic_order": "none"}, "notes_on_the_results": {"notes": ["Within 1.5 eV of the Fermi level the density of states, per eV and atom and averaged over about 0.1 eV, is highest (1.17) at +0.90 eV. It stays above half of that from +0.38 to +1.38 eV. Within 1.5 eV of the Fermi level it is lowest (0.19) at −1.45 eV."]}, "run_times": {"this_property": ["Our DFT code, r²SCAN single point with density of states, 2 runs (8 atoms, 245 k-points, 1,521-point k-mesh for the density of states): 14 to 15 s each on 16 vCPUs (AMD EPYC).", "Of these, the runs added for the analysis of the shells (methods run: r²SCAN) used 3.7 vCPU-minutes.", "Of these, the runs added for the analysis of the Fermi level (methods run: r²SCAN) used 4.0 vCPU-minutes.", "A calculation may also rest on runs that weren't added for it."]}}